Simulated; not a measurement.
{"formula": "NiRh3Pt", "space_group": "C2/m", "property": "magnetic ground state among collinear orders", "method": {"name": "r²SCAN", "program": "dft", "known_error": "On metals of V to Ni other than oxides and halides in our tests, it told rightly whether a magnet has a net moment or is an antiferromagnet in 82 of 96, made strong magnets' net moments 14% too large on average, and gave moments to 13 of 22 that have no magnetic order. Its competing phases and elements may have used any of our builds. Put on one zero, their energies agreed within 0.13 meV per atom in nine of ten, but about one magnetic run in fifty ended in another state."}, "notes": ["The moments are spins alone, and a site's is that within a sphere whose radius is about 0.4 of its atom's shortest bond.", "A label such as Rh1 counts that element's sites, in the structure's order.", "The values with spin–orbit coupling rest on a further run, with no atom moved and the spins started along c. All the others leave it out.", "Moments that are too large can reverse the polarisation's sign, as they do in iron.", "In our tests r²SCAN made most magnetic metals' net moments too large, a few by over half. A weak moment can be several times too large, and even a large one may not be real."], "caution": "Some of these results are doubtful; see the notes after them.", "values": {"magnetic_order": "ferromagnetic", "kind_of_order_is_decided_in_this_method": true, "net_moment_μB_per_formula_unit": 1.97, "magnetisation_T": 0.34, "site_moments_μB": {"Ni": 0.97, "Rh1": 0.2, "Rh2": 0.21, "Rh3": 0.48, "Pt": 0.21}, "spin_polarisation_at_fermi_level_percent": -5, "with_spin_orbit": {"sizes_of_spin_moments_μB": {"Ni": 0.93, "Rh": {"from": 0.18, "to": 0.43}, "Pt": 0.19}, "net_spin_moment_μB_per_formula_unit": 1.83}, "without_it_on_the_same_k_points": {"sizes_of_spin_moments_μB": {"Ni": 0.96, "Rh": {"from": 0.19, "to": 0.45}, "Pt": 0.2}, "net_spin_moment_μB_per_formula_unit": 1.91}, "list_of_orders": [{"order": "parallel spins", "energy_meV_per_magnetic_atom": 0}, {"order": "spins opposed in none of the Ni–Ni pairs at 2.63 Å, all of the Rh2–Rh2 pairs at 2.65 Å, all of the Rh1–Rh1 pairs at 2.70 Å, none of the Ni–Ni pairs at 2.76 Å and none at 3.76 Å", "energy_meV_per_magnetic_atom": 9.3}, {"order": "spins opposed in none of the Ni–Ni pairs at 2.63 Å, none of the Rh1–Rh1 pairs at 2.70 Å, all of the Ni–Ni pairs at 2.76 Å and none at 3.76 Å (0.3 μB on only 2/3 of the Rh)", "energy_meV_per_magnetic_atom": 26}]}, "structure": {"cell": {"a": 13.638, "b": 3.758, "c": 5.391, "beta": 101.36}, "sites": [["Ni", "4i", 0, 0, 0.2441], ["Rh", "4i", 0.1991, 0, 0.3461], ["Rh", "4i", 0.2003, 0, 0.8532], ["Rh", "4i", 0.4034, 0, 0.9516], ["Pt", "4i", 0.4021, 0, 0.4507]], "relaxed_in": "r²SCAN", "starting_structure": "a calculated one from the Alexandria database"}, "ground_state": {"method": "r²SCAN", "program": "dft", "energy_above_hull_meV_per_atom": 41}, "notes_on_the_results": {"notes": ["By their coarse meshes of k-points, the list's energies can be several meV off.", "The polarisation is averaged over about 0.1 eV, and is negative since it favours the minority spin.", "This is the lowest state found from 28 collinear starts. The list's distances and energies, per Ni, are from rougher runs with fewer k-points, on the structure relaxed from parallel spins. With the two compared states relaxed and with the full k-points, the best other state lies 9.1 meV per Ni higher. The list leaves out further states, from +28 up."]}}